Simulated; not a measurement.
{"what": "Modifying a surface, as before an etch: added O, on bare Pd(100)", "coverage": "12 O atoms in the cell, which is 9.9 per nm², or 3/4 for each (1×1) cell of the unreconstructed face", "series": "The coverage changes, through 1, 4, 8, 12, 16, 24 and 32 in the cell.", "method": "Plane-wave PAW DFT in our DFT code, with a smooth cutoff centred on 570 eV, a Γ-centred 3×3 mesh, a dipole correction, and Gaussian smearing of 0.2 eV, extrapolated to zero. Slabs and gases were relaxed in r²SCAN+rVV10. RPBE and rev-vdW-DF2 are single points on the r²SCAN+rVV10 structures and lattice, and of those only rev-vdW-DF2 has dispersion. The cell keeps the untreated lattice, so a modified layer can be strained. Energies have no zero-point, thermal or spin–orbit terms, and none is a barrier. Each slab's energy had a search for lower electronic states, spin-polarised ones included. Each gas is the lowest of a few shapes, in each functional's own lowest spin, which needn't be the measured ground state.", "starting_surface": "Pd₈₀, over 121.1 Å². The slab was cut from the bulk crystal, with 5 atomic layers. The lowest 2 are held at the bulk's places.", "search": "Basin hopping with short anneals, on the learned potentials PET-MAD-XS and PET-MAD-S (1.6), which have no spin, tried 19,455 structures, with the added atoms on the surface, in its bonds and beneath it. From the lowest, 200 more were tried on another learned potential. The lowest structures on like materials and at a lower coverage (repeated at other sites) were also tried here, first on a learned potential. The surface's own atoms could move, but none was added or lost. A structure didn't count if a molecule had come off, if two like added atoms had bonded, if one lay among the held atoms, or if it stood over 6 Å above the starting top. DFT calculated 17 of them and relaxed 10, with PET-MAD-S choosing the optimiser's steps. The lowest in this cell needn't be the real surface's form, nor one that it can reach.", "known_errors": "This kind's check against measurements passed for structures, and missed for energies and levels. In r²SCAN+rVV10, 25 bond lengths of adatoms on metals, Si and Ge were off by a mean 1.3% (0.03 Å), and the commonest site was right in all 30 layers, though for I on Ni(100) the lowest structure was a rebuilt one, and not the measured overlayer. It overbound H, O, Cl and I on metals by a mean 12% of the bond to the free atom (0.41 eV in 14 cases, against a mark of 8%), and by 28% in the four with a halogen. On those 14, rev-vdW-DF2 erred by 12% and RPBE by 5%. They take the lowest calculated coverage, which can be below the measured one. In r²SCAN+rVV10, eight changes of a work function, ionisation energy or electron affinity were off by a mean 38% (0.51 eV, against a mark of 25%), and 11 of 12 measured signs were right. The largest error was 87% (2.6 eV), for O on diamond, where the search found a rebuilt layer that the real surface needn't have. Against nine measured enthalpies of reactions among main-group gases, the bare electronic energies were off by a mean 2% (0.16 eV) in r²SCAN+rVV10, 8% in RPBE, 5% in rev-vdW-DF2 and 2% in HSE06. Against four of tungsten's fluorides, which also lack spin–orbit coupling, r²SCAN+rVV10 overbound by a mean 7% (0.9 eV). Removal energies haven't been checked against measurements, and aren't etch rates. They can jump by several eV between coverages, with how well the hole heals. Of about 1,600 whose remaining atoms another calculation also reached, a fifth were over 10% lower with the rest in its lowest known form. RPBE's removal energies can be far below the others'. In one test each on Si, TiN and HfO₂, relaxing the slabs in RPBE at its own volume raised them by 1, 5 and 19% (up to 0.65 eV), which closed under a fifth of that difference. A second search, twice as hard and from another seed, ended over 0.05 eV a cell above or below the first in 3 of 78 plain overlayers, and in 33 of 76 rebuilt layers. Those 33 differed by a median 3% of the mean reaction energy (0.04 eV), and four by over 10%. On the same structures and one k-point, VASP differed from our DFT code by a mean 0.7% in both 173 reaction energies (0.01 eV) and 100 removal energies (0.03 eV). Lower structures can still have been missed. A rebuilt layer's shift of levels depends on the structure that its search ended in, which all the methods share. In 76 such layers a second search moved it by a mean 22% (0.24 eV) in r²SCAN+rVV10, and by up to 2 eV, with a change of sign. It moved 78 plain overlayers' shifts by a mean 4%, and seven of those by 0.05 to 0.5 eV.", "doubts": ["Some of these results are doubtful; see the notes after them."], "lowest_structure_in_r²SCAN+rVV10": "Back bonds broken in the cell: 28. Added atoms that lie beneath a neighbour: 4. Atoms other than H, N, O, S and halogens that lie over 1.2 Å from the starting places that they best match: 8 Pd (up to 1.5 Å). With so many moved, another matching of the atoms could give far fewer broken and new bonds. New bonds among the surface's own atoms: 12 Pd–Pd.", "reaction_energies_eV (negative is downhill)": [{"reaction": "1/2 O₂(g) → O(surface)", "mean_from_the_starting_surface": {"r²SCAN+rVV10": -1.26, "RPBE": -0.68, "rev-vdW-DF2": -1.17}, "methods_on_its_sign": "they agree", "mean_from_8_to_12_in_the_cell": {"r²SCAN+rVV10": -1.1, "RPBE": -0.56, "rev-vdW-DF2": -1.07}}, {"reaction": "O(g) → O(surface)", "mean_from_the_starting_surface": {"r²SCAN+rVV10": -4.09, "RPBE": -3.57, "rev-vdW-DF2": -4.25}, "methods_on_its_sign": "they agree"}, {"reaction": "H₂O(g) → O(surface) + H₂(g)", "mean_from_the_starting_surface": {"r²SCAN+rVV10": 1.22, "RPBE": 1.68, "rev-vdW-DF2": 1.25}, "methods_on_its_sign": "they agree"}], "taking_off_an_atom": {"about": "The energy to take one atom of the surface into the gas, alone or with ligands from within 5 Å. PET-MAD-S ranked up to 12 unlike atoms that have enough within that reach, mostly with only their own and the nearest others, and DFT relaxed what the easiest of those left behind. That had no further search, so each value is an upper bound on its reaction's energy in this cell. A lone atom was taken from a modified site. Bonds and moves are net changes, since a like atom can drop into the hole. Only these products were tried.", "from_this_surface": [{"leaves_as": "Pd(g)", "its_unpaired_electrons_in_r²SCAN+rVV10": 0, "energy_eV": {"r²SCAN+rVV10": 5.19, "RPBE": 3.7, "rev-vdW-DF2": 4.7}, "methods_on_the_sign": "they agree", "bonds_cut": {"Pd–Pd": 8, "Pd–O": 1}, "net_bonds_gained_by_the_rest": {"Pd–O": 1}, "atoms_tried": 4, "largest_move_of_the_rest_Å": 1.3, "doubts": ["Some of these results are doubtful; see the notes after them."], "notes_on_the_results": {"doubts": ["It's magnetic in r²SCAN+rVV10 (19.5 μB over all atoms) but hardly or not at all in RPBE, so that may be r²SCAN's known excess of magnetism.", "In r²SCAN+rVV10 the program warned of: unconfirmed state.", "In RPBE the program warned of: unconfirmed state.", "In rev-vdW-DF2 the program warned of: unconfirmed state."]}}, {"leaves_as": "PdO(g)", "its_unpaired_electrons_in_r²SCAN+rVV10": 2, "energy_eV": {"r²SCAN+rVV10": 5.61, "RPBE": 3.5, "rev-vdW-DF2": 5.03}, "methods_on_the_sign": "they agree", "bonds_cut": {"Pd–Pd": 5, "Pd–O": 3}, "its_ligands": "It had 1 of its 1 ligand already.", "atoms_tried": 4, "largest_move_of_the_rest_Å": 0.18, "doubts": ["Some of these results are doubtful; see the notes after them."], "notes_on_the_results": {"doubts": ["It's magnetic in r²SCAN+rVV10 (18.9 μB over all atoms) but hardly or not at all in RPBE, so that may be r²SCAN's known excess of magnetism.", "In r²SCAN+rVV10 the program warned of: unconfirmed state.", "In RPBE the program warned of: unconfirmed state.", "In rev-vdW-DF2 the program warned of: unconfirmed state."]}}], "from_the_starting_surface": [{"leaves_as": "Pd(g)", "its_unpaired_electrons_in_r²SCAN+rVV10": 0, "energy_eV": {"r²SCAN+rVV10": 5.07, "RPBE": 3.61, "rev-vdW-DF2": 4.66}, "methods_on_the_sign": "they agree", "bonds_cut": {"Pd–Pd": 8}, "atoms_tried": 1, "largest_move_of_the_rest_Å": 0.07, "doubts": ["Some of these results are doubtful; see the notes after them."], "notes_on_the_results": {"doubts": ["It's magnetic in r²SCAN+rVV10 (28.3 μB over all atoms) but hardly or not at all in RPBE, so that may be r²SCAN's known excess of magnetism.", "In r²SCAN+rVV10 the program warned of: unconfirmed state.", "In RPBE the program warned of: unconfirmed state.", "In rev-vdW-DF2 the program warned of: unconfirmed state."]}}]}, "the_modified_layer": {"about": "All in r²SCAN+rVV10, as means over each group. For the surface's own atoms, two numbers are the values before and after the modification. Bonds are judged by distance. A back bond joins two of the starting surface's atoms, other than H and terminal groups, and counts as broken once it's 25% longer or another atom has gone into it. ICOHP (more negative for a stronger covalent bond, and not a bond energy) and the bond order ICOBI come from our DFT code's own, still provisional projection, and compare only between bonds of the same elements. Bader's charges are left out where their basins are in doubt. Löwdin's depend on the projection, and show only trends.", "added_atoms": [{"atoms": "8 O, bonded to 3 Pd", "height_over_those_Å": 0.95, "Bader_charge_e": -0.75, "Löwdin_charge_e": -0.65, "O–Pd": {"length_Å": 1.963, "range_Å": [1.92, 1.98], "ICOHP_eV": -3.21, "ICOBI": 0.45}}, {"atoms": "4 O, bonded to 4 Pd, with at least one of those over 0.6 Å above it", "height_over_those_Å": 0.03, "Bader_charge_e": -0.92, "Löwdin_charge_e": -0.76, "O–Pd": {"length_Å": 2.013, "ICOHP_eV": -2.7, "ICOBI": 0.33}}], "lowest_and_highest_added_atom_over_the_starting_top_Å": [0.13, 1.59], "mean_distance_to_the_nearest_like_added_atom_Å": {"O": 2.75}, "the_surface's_atoms": [{"atoms": "8 Pd, bonded to 1 O of the added atoms", "rise_Å": 0.17, "Bader_charge_e": [0.0, 0.26], "change_of_Löwdin_charge_e": 0.22, "size_of_the_Hirshfeld_moment_μB": [0.34, 0.12], "back_bonds_an_atom": {"before": 10.0, "kept": 7.5, "broken": 2.5, "new": {"Pd": 1.0}}, "kept_back_bonds": {"to": "Pd", "length_Å": [2.748, 2.779], "ICOHP_eV": [-0.91, -0.87], "ICOBI": [0.158, 0.157]}}, {"atoms": "8 Pd, bonded to 2 O of the added atoms", "rise_Å": 0.37, "Bader_charge_e": [-0.03, 0.5], "change_of_Löwdin_charge_e": 0.46, "size_of_the_Hirshfeld_moment_μB": [0.28, 0.03], "back_bonds_an_atom": {"before": 8.0, "kept": 6.5, "broken": 1.5, "new": {"Pd": 1.5}}, "kept_back_bonds": {"to": "Pd", "length_Å": [2.745, 2.847], "ICOHP_eV": [-0.95, -0.67], "ICOBI": [0.177, 0.138]}}, {"atoms": "4 Pd, bonded to 4 O of the added atoms", "rise_Å": 0.83, "Bader_charge_e": [-0.03, 0.95], "change_of_Löwdin_charge_e": 0.8, "size_of_the_Hirshfeld_moment_μB": [0.28, 0.01], "back_bonds_an_atom": {"before": 8.0, "kept": 5.0, "broken": 3.0, "new": {"Pd": 1.0}}, "kept_back_bonds": {"to": "Pd", "length_Å": [2.746, 3.025], "ICOHP_eV": [-0.96, -0.19], "ICOBI": [0.179, 0.042]}}], "broken_back_bonds_in_the_cell": 28, "the_cell's_net_and_summed_absolute_moments_μB": {"before": [28.15, 28.3], "after": [19.7, 19.8], "note": "10.7 of that last sum lies on the held atoms at the slab's back, and not in the modified layer."}}, "levels_eV": {"work_function_before_and_after": {"r²SCAN+rVV10": [5.14, 6.01], "RPBE": [4.9, 5.61], "rev-vdW-DF2": [5.39, 6.07]}, "its_change": {"r²SCAN+rVV10": 0.88, "RPBE": 0.71, "rev-vdW-DF2": 0.69}}, "other_structures": {"others_that_r²SCAN+rVV10_relaxed_to_within_0.01_to_0.2_eV_a_cell": 3, "some_with_other_sites_or_bonds (which needn't be the next lowest)": [{"r²SCAN+rVV10_energy_above_this_one_eV_a_cell": 4.71, "added_atoms": "5 O bonded to 4 Pd; 4 O bonded to 3 Pd; 3 O bonded to 5 Pd. Broken bonds of the surface's own: 0."}]}, "structure": {"about": "Relaxed in r²SCAN+rVV10, in Cartesian Å, and without its 32 deepest atoms.", "cell": [[11.004, 0.0, 0.0], [0.0, 11.004, 0.0], [0.0, 0.0, 27.0]], "added": ["O 10.98 2.68 11.35", "O 5.48 2.68 11.35", "O 8.23 2.68 11.35", "O 2.73 2.68 11.35", "O 5.49 7.46 11.00", "O 8.24 7.46 11.00", "O 10.99 7.46 11.00", "O 2.74 7.46 11.00", "O 10.98 0.21 9.89", "O 5.48 0.21 9.89", "O 8.23 0.21 9.89", "O 2.73 0.21 9.89"], "others": ["Pd 6.85 1.51 10.59", "Pd 1.35 1.51 10.59", "Pd 4.10 1.51 10.59", "Pd 9.60 1.51 10.59", "Pd 5.49 9.29 10.39", "Pd 10.99 9.29 10.39", "Pd 2.73 9.29 10.39", "Pd 8.24 9.29 10.39", "Pd 5.48 4.16 10.05", "Pd 8.23 4.16 10.05", "Pd 10.98 4.16 10.05", "Pd 2.73 4.16 10.05", "Pd 9.62 6.59 9.87", "Pd 4.12 6.59 9.87", "Pd 6.87 6.59 9.87", "Pd 1.37 6.59 9.87", "Pd 0.01 10.98 7.87", "Pd 5.51 10.98 7.87", "Pd 8.26 10.98 7.87", "Pd 2.76 10.98 7.87", "Pd 11.00 8.23 7.87", "Pd 5.50 8.23 7.87", "Pd 8.25 8.23 7.87", "Pd 2.75 8.23 7.87", "Pd 0.00 2.71 7.85", "Pd 5.51 2.71 7.85", "Pd 8.26 2.71 7.85", "Pd 2.76 2.71 7.85", "Pd 2.75 5.48 7.80", "Pd 5.50 5.48 7.80", "Pd 8.25 5.48 7.80", "Pd 11.00 5.48 7.80", "Pd 6.88 9.64 5.90", "Pd 1.37 9.64 5.90", "Pd 4.12 9.64 5.90", "Pd 9.63 9.64 5.90", "Pd 6.88 1.37 5.88", "Pd 9.63 1.37 5.88", "Pd 1.38 1.37 5.88", "Pd 4.13 1.37 5.88", "Pd 4.12 6.90 5.88", "Pd 6.88 6.90 5.88", "Pd 9.63 6.90 5.88", "Pd 1.37 6.90 5.88", "Pd 6.88 4.11 5.87", "Pd 1.38 4.11 5.87", "Pd 4.13 4.11 5.87", "Pd 9.63 4.11 5.87"]}, "notes_on_the_results": {"doubts": ["It's magnetic in r²SCAN+rVV10 (19.8 μB over all atoms) but hardly or not at all in RPBE, so that may be r²SCAN's known excess of magnetism.", "In r²SCAN+rVV10 the program warned of: unconfirmed state.", "In RPBE the program warned of: unconfirmed state.", "In rev-vdW-DF2 the program warned of: unconfirmed state.", "Of the starting surface: It's magnetic in r²SCAN+rVV10 (28.3 μB over all atoms) but hardly or not at all in RPBE, so that may be r²SCAN's known excess of magnetism.", "Of the starting surface: In r²SCAN+rVV10 the program warned of: unconfirmed state.", "Of the starting surface: In RPBE the program warned of: unconfirmed state.", "Of the starting surface: In rev-vdW-DF2 the program warned of: unconfirmed state."]}, "run_times": ["r²SCAN+rVV10 relaxation of the starting surface in our DFT code, with other functionals' single points (80 atoms): 10,379 s on 16 vCPUs (Intel Xeon).", "r²SCAN+rVV10 relaxations of a gas in our DFT code, with other functionals' single points, 6 runs (1 to 3 atoms): 29 to 807 s each on 8 vCPUs (AMD EPYC).", "relaxations with the treatment undone, on the learned potential PET-MAD-S (1.6): 25 s on 32 vCPUs (Intel Xeon 6975P-C).", "r²SCAN+rVV10 relaxations of the surfaces that products leave behind, in our DFT code, with other functionals' single points, 2 runs (79 to 90 atoms): 2,116 to 10,269 s each on 32 vCPUs (AMD EPYC, Intel Xeon Platinum 8259CL).", "basin hopping on the learned potentials PET-MAD-XS and PET-MAD-S (1.6), 2 runs (92 atoms): 1,683 to 1,751 s each on 16 vCPUs (Intel Xeon).", "random changes to structures, with no calculation: 8 s on 4 vCPUs (AMD EPYC).", "relaxations with a learned potential, and not DFT, 2 runs (92 atoms): 1 to 17 s each on one shared H100.", "r²SCAN+rVV10 relaxations of a coverage's candidates in our DFT code, with other functionals' single points (92 atoms): 13,881 s on 32 vCPUs (Intel Xeon)."]}